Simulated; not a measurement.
{"formula": "Ni8Rh6Zn", "space_group": "P-1", "property": "Bader charges", "method": {"name": "r²SCAN, with Bader's analysis of the density", "program": "our DFT code", "known_error": "In our tests on over 100 crystals, our DFT code's and VASP's mean charges of an element differed by 0.01 e in the median, and by about 0.3 e at most, in perchlorates, where our DFT code's match a calculation with all the electrons."}, "notes": ["A Bader charge is not an oxidation state: in a salt it's usually smaller, and in an alloy it also counts how the atoms share the space.", "Our own script averages the atoms' charges, and gives any maximum of the density on a bond between two like atoms of a non-metal or metalloid to those atoms.", "Electrons between the atoms, as in an electride, count as an atom's unless the density has a maximum there.", "The remaining notes are on the crystal's structure and ground state.", "r²SCAN can give a metal moments that are too large, or that the real one lacks, and can choose the wrong order."], "caution": "The crystal's structure or ground state is in some doubt; see the notes after the results.", "structure": {"cell": {"a": 4.517, "b": 6.807, "c": 6.803, "alpha": 73.18, "beta": 71.26, "gamma": 70.91}, "sites": [["Ni", "2i", -0.0011, 0.6683, 0.6682], ["Ni", "2i", 0.3975, 0.201, 0.0043], ["Ni", "2i", 0.4, 0.5312, 0.3363], ["Ni", "2i", 0.4021, 0.8626, 0.6665], ["Rh", "2i", 0.2017, 0.2734, 0.6595], ["Rh", "2i", 0.2048, 0.599, 0.997], ["Rh", "2i", 0.2088, 0.9348, 0.3318], ["Zn", "1a", 0, 0, 0]], "relaxed_in": "r²SCAN", "starting_structure": "a calculated one from the Alexandria database"}, "values": {"mean_charges_e": {"Ni": 0.13, "Rh": -0.25, "Zn": 0.41}, "mean_basin_volumes_Å3": {"Ni": 10.7, "Rh": 14.6, "Zn": 10.4}}, "ground_state": {"method": "r²SCAN", "program": "our DFT code", "energy_above_hull_meV_per_atom": 35, "magnetic_order": "ferromagnetic"}, "notes_on_the_results": {"notes": ["The remaining notes are on the crystal's structure and ground state.", "The ground state leaves out spin–orbit coupling, which is strong on Rh, and can change or remove the moments, and with them the order and any gap."]}, "run_times": {"this_property": ["Our DFT code, r²SCAN single point with Bader charges (15 atoms, 616 k-points, spin-polarised): 2.2 min on 16 vCPUs (AMD EPYC)."]}}